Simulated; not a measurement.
{"formula": "Ru4ZnP2", "space_group": "Pnma", "property": "electric field gradients and quadrupole couplings", "method": {"name": "r²SCAN", "program": "dft", "known_error": "In our tests on 74 crystals, 83 quadrupole couplings of various elements lay typically 10% from the measured ones, and within 25% four times in five, though small ones can be far off."}, "notes": ["The gradients are for atoms at rest. Vzz is the tensor's principal value of largest size. A coupling is the size of eQVzz/h, for the isotope's tabulated quadrupole moment Q (Stone, IAEA, INDC(NDS)-0833, 2021). A site's number counts its element's sites in the structure's order."], "caution": "Some of these results are doubtful; see the notes after them.", "values": {"sites": {"Ru1": {"Vzz_1e21_V_per_m2": -1.17, "asymmetry": 0.68, "isotope": "101Ru", "quadrupole_coupling_size_MHz": 13.0, "highest_NQR_line_MHz": 3.63}, "Ru2": {"Vzz_1e21_V_per_m2": 2.78, "asymmetry": 0.11, "isotope": "101Ru", "quadrupole_coupling_size_MHz": 31.0, "highest_NQR_line_MHz": 9.27}, "Ru3": {"Vzz_1e21_V_per_m2": 0.92, "asymmetry": 0.32, "isotope": "101Ru", "quadrupole_coupling_size_MHz": 10.3, "highest_NQR_line_MHz": 3.02}, "Ru4": {"Vzz_1e21_V_per_m2": 3.39, "asymmetry": 0.4, "isotope": "101Ru", "quadrupole_coupling_size_MHz": 37.7, "highest_NQR_line_MHz": 11.0}, "Zn": {"Vzz_1e21_V_per_m2": -7.59, "asymmetry": 0.85, "Vzz_axis": "along b", "isotope": "67Zn", "quadrupole_coupling_size_MHz": 22.4, "highest_NQR_line_MHz": 6.06}, "P1": {"Vzz_1e21_V_per_m2": -1.0, "asymmetry": 0.41}, "P2": {"Vzz_1e21_V_per_m2": -1.21, "asymmetry": 0.12}}}, "structure": {"cell": {"a": 16.379, "b": 3.823, "c": 5.956}, "sites": [["Ru", "4c", 0.0416, 0.25, 0.1337], ["Ru", "4c", 0.1761, 0.25, 0.7522], ["Ru", "4c", 0.1924, 0.25, 0.301], ["Ru", "4c", 0.4314, 0.25, 0.0259], ["Zn", "4c", 0.357, 0.25, 0.5303], ["P", "4c", 0.0341, 0.25, 0.7505], ["P", "4c", 0.287, 0.25, 0.0188]], "relaxed_in": "r²SCAN", "starting_structure": "a calculated one from the Alexandria database"}, "ground_state": {"method": "r²SCAN", "program": "dft", "energy_above_hull_meV_per_atom": 0, "magnetic_order": "none"}, "notes_on_the_results": {"notes": ["At Ru1, Ru2, Ru3, Ru4, P1 and P2, a coarser mesh of k-points may change the gradient by up to a quarter, or by 0.04 × 10²¹ V/m² where it is small.", "Where the asymmetry is near 1, Vzz's sign and axis say little."]}, "run_times": {"this_property": ["r²SCAN single point with electric field gradients, 2 runs (28 atoms): 34 s (140 k-points) and 43 s (280 k-points) on 16 vCPUs (Intel Xeon)."]}}